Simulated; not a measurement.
{"formula": "Sr5AuAs2O", "space_group": "Cmc2_1", "property": "Mössbauer parameters", "of": {"nucleus": "197Au"}, "method": {"name": "r²SCAN+rVV10", "program": "dft", "known_error": "Those of linear gold(I) were 11 to 38% too small, and those of square-planar gold(III) up to 1.9 mm/s off, most of all where the measured one is near zero. These runs use the DFT code's usual PAW data, as the ground state did."}, "notes": ["The hyperfine field rests on the calculated magnetic order, leaves out its orbital and dipolar parts, which can be as large, and isn't given as a value. It has hardly been tested at this nucleus, and may be several times off.", "Spin–orbit coupling is left out, which can move the gradients at and beside Au. In our tests it moved some heavy elements' by next to nothing, and Bi's in Bi₂Se₃ by over half.", "The gradients are those of the magnetic state, whose order, uneven filling of the orbitals or slight distortion can give a site a gradient or an asymmetry that the structure's symmetry forbids.", "The line was fitted to shifts from −1.47 to +2.45 mm/s, so one outside that range may be further off."], "caution": "The crystal's structure or ground state is in some doubt; see the notes after the results.", "structure": {"cell": {"a": 4.761, "b": 17.651, "c": 11.724}, "sites": [["Sr", "4a", 0, 0.0009, 0], ["Sr", "4a", 0, 0.2585, 0.2442], ["Sr", "4a", 0, 0.3584, 0.5522], ["Sr", "4a", 0, 0.3593, 0.9325], ["Sr", "4a", 0, 0.4605, 0.2668], ["Au", "4a", 0, 0.1566, 0.625], ["As", "4a", 0, 0.0856, 0.2435], ["As", "4a", 0, 0.172, 0.879], ["O", "4a", 0, 0.4914, 0.4694]], "relaxed_in": "r²SCAN+rVV10", "starting_structure": "a calculated one from the Alexandria database"}, "values": {"sites": {"Au": {"isomer_shift_mm_per_s": null, "quadrupole_splitting_mm_per_s": 2.81, "Vzz_1e21_V_per_m2": 26.2, "asymmetry": 0.26, "Vzz_axis": "at 79° to its shortest bond (to As)", "contact_hyperfine_field_T": null}}}, "ground_state": {"method": "r²SCAN+rVV10", "program": "dft", "energy_above_hull_meV_per_atom": 109, "magnetic_order": "ferromagnetic", "kind_of_order_is_decided_in_this_method": false}, "notes_on_the_results": {"notes": ["The parameters are for atoms at rest. Velocities are for the γ ray of 77.3 keV. The splitting has the sign of eQVzz, for the ground level's tabulated quadrupole moment Q of +547 mb (Stone, IAEA, INDC(NDS)-0833, 2021).", "At Au the isomer shift comes out as +6.92 mm/s.", "At Au the calculation gives a contact hyperfine field of −26.7 T, counted as positive along the crystal's net spin moment.", "The isomer shift is against a source in Pt, from the density at the nucleus by a straight line that is fitted to the measured shifts of 12 sites. It misses those by nearly a fifth of their range, so the shift isn't given as a value.", "The remaining notes are on the crystal's structure and ground state.", "The magnetic order is undecided, since no order with opposed spins was tried. DFT often gives a metal weak moments that the real one lacks, so this one's may not be real."]}, "run_times": {"this_property": ["r²SCAN+rVV10 single point with electric field gradients (18 atoms, 432 k-points, spin-polarised): 5.8 min on 16 vCPUs (Intel Xeon).", "r²SCAN+rVV10 single point with electric field gradients on a coarser k-mesh as a check (18 atoms, 270 k-points, spin-polarised): 2.9 min on 16 vCPUs (Intel Xeon).", "Together these used 2.3 vCPU-hours."]}}